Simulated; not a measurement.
{"formula": "TlAgCeBr6", "space_group": "P-31c", "property": "orbital make-up of the electronic states", "method": {"name": "r²SCAN+rVV10, with Löwdin's projections of the states", "program": "our DFT code", "known_error": "In our tests on 61 crystals, our DFT code and VASP agreed within 0.05 eV on a centre and 1 point on a share nine times in ten, but another choice of orbitals often changes a share by 10 to 60% of itself, and typically moves a centre by 0.1 eV, or by 0.3 for an early metal's d and 0.7 for a metal's p."}, "notes": ["Our DFT code projects the states on free atoms' orbitals, made orthogonal by Löwdin's method, and our own script averages over energy, so counts and shares are approximate.", "A shell's centre is the mean energy of the middle 80% of its filled states, over all its element's atoms, and its marks are the means around their 10% and 90% points. Its count includes its share of the bonds, so a formally empty shell has one too.", "Energies are from the valence-band top, and states are counted down to −12 eV, or −17 for Tl 6s, Tl 6p, Ce 5d and Br 4p. A shell may have gaps between its marks, so its centre is a mean and needn't be a level. Weight in a distant band can pull a mark far out, and the centre too.", "The shares of the highest filled and the lowest empty state are means over any states that are degenerate with them. Those within 0.3 eV can differ, since a flatter band nearby can outweigh that state.", "The rest of the states lies in shells that aren't named, such as most elements' outer s, or in no orbital, as between the atoms. Most metals' empty p shells aren't projected on, so their neighbours' counts and shares take in part of that weight.", "The d shell of Ce is wide enough to take in part of the neighbours' states, so its weight in the filled states can be too high.", "These states are calculated without spin–orbit coupling, which would split Br 4p, Ce 4f and Tl 6p.", "The remaining notes are on the crystal's structure and ground state.", "r²SCAN leaves the 4f electron of trivalent Ce at the Fermi level, which can make an insulator a metal. A partly filled 4f shell has several states in r²SCAN, and a calculation can end in one that is up to 0.1 eV per atom above the lowest.", "r²SCAN+rVV10 puts Cu's and Ag's filled d levels too high, so such a compound's gap is typically 1 to 2 eV too narrow, and can close."], "caution": "The crystal's structure or ground state is in some doubt; see the notes after the results.", "values": {"filled_shells": {"Tl 6s": {"electrons_per_atom": 1.9, "centre_eV": -3.69, "lower_mark_eV": -5.0, "upper_mark_eV": -0.6}, "Tl 6p": {"electrons_per_atom": 0.8, "centre_eV": null, "lower_mark_eV": null, "upper_mark_eV": -1.4}, "Ag 4d": {"electrons_per_atom": 9.9, "centre_eV": -2.26, "lower_mark_eV": -3.4, "upper_mark_eV": -0.6}, "Ce 5d": {"electrons_per_atom": 2.0, "centre_eV": null, "lower_mark_eV": null, "upper_mark_eV": -1.7}, "Ce 4f": {"electrons_per_atom": 1.0, "centre_eV": -1.44, "lower_mark_eV": -2.3, "upper_mark_eV": -0.3}, "Br 4p": {"electrons_per_atom": 5.3, "centre_eV": -2.22, "lower_mark_eV": -3.4, "upper_mark_eV": -0.9}}, "shares_within_0.3_eV_of_the_valence_band_top_percent": {"Br 4p": 56, "Ag 4d": 27, "Tl 6s": 8, "Ce 4f": 6, "Ce 5d": 1, "Tl 6p": 1, "the rest": 1}, "shares_within_0.3_eV_of_the_conduction_band_bottom_percent": {"Ce 4f": 95, "Br 4p": 4}, "shares_of_the_highest_filled_state_percent": {"Br 4p": 55, "Ag 4d": 24, "Ce 4f": 11, "Tl 6s": 9, "the rest": 1}, "shares_of_the_lowest_empty_state_percent": {"Ce 4f": 100}}, "structure": {"cell": {"a": 7.189, "c": 13.942}, "sites": [["Tl", "2b", 0, 0, 0], ["Ag", "2c", "1/3", "2/3", 0.25], ["Ce", "2d", "2/3", "1/3", 0.25], ["Br", "12i", 0.0048, 0.3679, 0.6317]], "relaxed_in": "r²SCAN+rVV10", "starting_structure": "a calculated one from the Alexandria database"}, "ground_state": {"method": "r²SCAN+rVV10", "program": "our DFT code", "energy_above_hull_meV_per_atom": 41, "magnetic_order": "none"}, "notes_on_the_results": {"notes": ["Part of Tl 6p lies far down, among the s bands, which pull its lower mark down to −14.3 eV, and can pull its centre too, which comes out at −4.79 eV, so neither is given as a value.", "Part of Ce 5d lies far down, among the s bands, which pull its lower mark down to −14.3 eV, and can pull its centre too, which comes out at −3.99 eV, so neither is given as a value.", "The remaining notes are on the crystal's structure and ground state.", "Its Ce comes out tetravalent, with no moment, which is doubtful in a compound without N, O, F or Cl: in our tests Ce was trivalent in all 30 such compounds that had a gap and a measured structure, though most of their formulas ask for that. So the real crystal, if it exists, may have moments on Ce, and then a narrower gap or none, whatever the method's usual error."]}, "run_times": {"this_property": ["Our DFT code, r²SCAN+rVV10 single point with density of states (18 atoms, 75 k-points, 324-point k-mesh for the density of states): 81 s on 16 vCPUs (Intel Xeon)."]}}